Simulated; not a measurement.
{"formula": "BiPtGaO6", "space_group": "P-31c", "property": "orbital make-up of the electronic states", "method": {"name": "r²SCAN, with Löwdin's projections of the states", "program": "our DFT code", "known_error": "In our tests on 61 crystals, our DFT code and VASP agreed within 0.05 eV on a centre and 1 point on a share nine times in ten, but another choice of orbitals often changes a share by 10 to 60% of itself, and typically moves a centre by 0.1 eV, or by 0.3 for an early metal's d and 0.7 for a metal's p."}, "notes": ["Our DFT code projects the states on free atoms' orbitals, made orthogonal by Löwdin's method, and our own script averages over energy, so counts and shares are approximate.", "A shell's centre is the mean energy of the middle 80% of its filled states, over all its element's atoms, and its marks are the means around their 10% and 90% points. Its count includes its share of the bonds, so a formally empty shell has one too.", "What a shell has below the lowest energy that is counted, as in the 2s bands of N, O and F, is left out, so its count can be short.", "Energies are from the Fermi level, and states are counted down to −12 eV, or −17 for Bi 6s and Ga 4s. A shell may have gaps between its marks, so its centre is a mean and needn't be a level. Weight in a distant band can pull a mark far out, and the centre too.", "Densities of states are of both spins, and are converged to about 5%, except beside narrow peaks and in dips. Those at the Fermi level are averaged over about 0.1 eV, so beside a steep edge they take in its tail.", "The rest of the states lies in shells that aren't named, such as most elements' outer s, or in no orbital, as between the atoms. Most metals' empty p shells aren't projected on, so their neighbours' counts and shares take in part of that weight.", "These states are calculated without spin–orbit coupling, which would split Bi 6p and Pt 5d."], "structure": {"cell": {"a": 5.127, "c": 9.09}, "sites": [["Bi", "2b", 0, 0, 0], ["Pt", "2c", "1/3", "2/3", 0.25], ["Ga", "2d", "2/3", "1/3", 0.25], ["O", "12i", -0.0034, 0.3525, 0.1319]], "relaxed_in": "r²SCAN", "starting_structure": "a calculated one from the Alexandria database"}, "values": {"filled_shells": {"Bi 6s": {"electrons_per_atom": 1.2, "centre_eV": -9.72, "lower_mark_eV": -10.7, "upper_mark_eV": -3.6}, "Bi 6p": {"electrons_per_atom": 1.1, "centre_eV": -5.13, "lower_mark_eV": -7.3, "upper_mark_eV": -2.2}, "Pt 5d": {"electrons_per_atom": 7.5, "centre_eV": -4.1, "lower_mark_eV": -6.9, "upper_mark_eV": -0.5}, "Ga 4s": {"electrons_per_atom": 0.5, "centre_eV": -6.32, "lower_mark_eV": -8.1, "upper_mark_eV": -2.9}, "Ga 4p": {"electrons_per_atom": 0.7, "centre_eV": -4.66, "lower_mark_eV": -6.9, "upper_mark_eV": -1.9}, "O 2p": {"electrons_per_atom": 4.9, "centre_eV": -3.48, "lower_mark_eV": -6.8, "upper_mark_eV": -1.0}}, "states_at_the_fermi_level_per_eV_per_atom": null, "mean_states_per_eV_per_atom_in_ranges_from_the_fermi_level": {"−1.5 to 0 eV": 0.52, "−0.3 to 0 eV": 0.51, "0 to 0.3 eV": 0.033, "0 to 1.5 eV": 0.15}, "shares_at_the_fermi_level_percent": {"O 2p": 67, "Pt 5d": 29, "Bi 6s": 1, "the rest": 2}, "states_at_the_fermi_level_per_eV_per_atom_of_its_element": null}, "ground_state": {"method": "r²SCAN", "program": "our DFT code", "energy_above_hull_meV_per_atom": 87, "magnetic_order": "none"}, "notes_on_the_results": {"notes": ["No value is given for the states at the Fermi level, since the states vary too steeply with energy there for an average to describe them.", "Within 1.5 eV of the Fermi level the density of states, per eV and atom and averaged over about 0.1 eV, is highest (0.80) at the lower end of that range. Within 1.5 eV of the Fermi level it is lowest (0.005) at the upper end of that range."]}, "run_times": {"this_property": ["Our DFT code, r²SCAN single point with density of states (18 atoms, 256 k-points, 1,800-point k-mesh for the density of states): 22 s on 16 vCPUs (AMD EPYC)."]}}